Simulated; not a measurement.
{"formula": "Cs3ZnCl5", "space_group": "I4/mcm", "property": "refractive index and optical absorption", "method": {"name": "r²SCAN+rVV10 by independent particles, moved to HSE06's gap, without excitons, local fields, phonons or spin–orbit coupling", "program": "dft", "known_error": "In our tests on 54 crystals with direct gaps over 1.2 eV, it missed the refractive index measured below the gap by 3% on average, while Abbe numbers were about a quarter too high, and absorption near the edge was often only half the measured."}, "notes": ["The onsets rest on HSE06's gap, which is too narrow in such halides, and leave out excitons, which lower a real edge and so take back part of that error. In our tests on five, that gap lay from 1.5 eV under the measured edge of absorption to 0.3 above it.", "The remaining notes are on the crystal's structure and ground state.", "The gap of a halide in r²SCAN+rVV10 is typically 25 to 35% too narrow, by our tests."], "values": {"refractive_index_at_long_wavelengths": 1.66, "electronic_permittivity": 2.74, "refractive_index_at_589_nm": 1.68, "refractive_index_at_589_nm_by_polarisation": {"across c": 1.68, "along c": 1.67}, "birefringence_at_long_wavelengths": 0.001, "birefringence_at_589_nm": 0.001, "abbe_number": 49, "onset_of_direct_absorption_at_1_per_μm_eV": 6.0, "onset_above_band_gap_eV": 0.12, "onset_of_direct_absorption_at_10_per_μm_eV": 7.04, "direct_absorption_at_589_nm_per_μm": 0, "efficiency_of_an_ideal_solar_cell_0.5_μm_thick_by_direct_absorption_percent": 0.0}, "structure": {"cell": {"a": 9.095, "c": 14.392}, "sites": [["Cs", "4a", 0, 0, 0.25], ["Cs", "8h", 0.161, 0.661, 0], ["Zn", "4b", 0, 0.5, 0.25], ["Cl", "4c", 0, 0, 0], ["Cl", "16l", 0.1423, 0.6423, 0.342]], "relaxed_in": "r²SCAN+rVV10", "starting_structure": "a measured one from the Crystallography Open Database"}, "ground_state": {"method": "r²SCAN+rVV10", "program": "dft", "energy_above_hull_meV_per_atom": 0, "magnetic_order": "none"}, "notes_on_the_results": {"notes": ["Every transition is moved up by 0.81 eV, which makes the least direct gap 5.88 eV, as in HSE06. That is also its band gap.", "The transition across r²SCAN+rVV10's least direct gap, at Γ, is allowed: its Kane energy 2|p|²/m is 1.10 eV, as a mean over polarisations (1.7 across c and 0.00 along c). That is summed over the 2 transitions within about 0.03 eV of the lowest.", "The polarisations' onsets lie close together: their spread, from where one reaches 1 per μm to where all do, is 0.04 eV.", "Up to 13 eV, the mean ε₂, smoothed, has peaks of 2.3 at 7.8 eV, 4.2 at 8.9 eV and 3.8 at 9.9 eV."]}, "run_times": {"this_property": ["HSE06 single point with band energies (18 atoms, 2×2×2 k-mesh, bands at 2 k-points): 21 s on 16 vCPUs (AMD EPYC).", "r²SCAN+rVV10 single point with independent-particle optics, 2 runs (18 atoms, 3×3×3 k-mesh): 37 s (1 k-point for the optics, 56 empty bands) and 4.2 min (103 empty bands) on 4 vCPUs (AMD EPYC).", "Together these used 25 vCPU-minutes."]}}